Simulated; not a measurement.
{"step": "NH2* + O* → NH* + OH*", "face": "Mo₃Si(110)", "about": "Part of a network of reactions for the thermal atomic layer deposition of Mo3Si on itself. The slab was cut from the crystal at rev-vdW-DF2's lattice (a = 4.891 Å), and is 6.7 Å thick, with its lowest 44% of atoms held and Si outermost. In rev-vdW-DF2 it had the lowest surface energy of 15 endings of 5 low-index faces that aren't polar, each in its smallest cell, at chemical potentials midway between those of the film's equilibria with its two neighbouring solids. In rev-vdW-DF2's tests of this slab with Cl, CO and an adatom, a finer k-mesh than the energies' moved an energy of adsorption by up to 0.008 eV (0.5%), a wider cell (where the site was the same) by 0.005 eV (0.3%), and more held layers by 0.05 eV (3.1%), where the percentages are of those energies' mean size.", "method": "Plane-wave PAW DFT in our DFT code. rev-vdW-DF2 made the structures and vibrations, from starts that learned potentials proposed, and r²SCAN+rVV10, optB88-vdW and RPBE are single points on those structures. optB88-vdW is close kin to rev-vdW-DF2, so their agreement shows little, and RPBE has no dispersion, so it binds large fragments too weakly. A star marks what is adsorbed. Each fragment is alone in its cell on a clean face, where a film that grows is crowded and rough. Energies are electronic, with no zero-point energy unless they say so. The slab is Mo48Si24, with its lowest 32 atoms held, in a cell of 1.35 nm² by 22.5 Å, with a dipole correction. Its k-mesh is 2×2 shifted for structures and 3×3 shifted for energies, which are extrapolated from a Gaussian smearing of 0.2 eV. Each energy had a search for lower electronic states. rev-vdW-DF2's also tested for a magnet, and the other methods have spin only where it found one. Wavenumbers are with the slab held still, so by the reduced mass the stretch of a bond to one of its atoms is too low, by up to about half where that atom is much the lighter. Reactants and products are each at their lowest found, and apart, from runs that aren't among those timed here. Atoms count as bonded within 1.22 times the sum of their covalent radii plus 0.1 Å, and hollows of different stacking aren't told apart.", "search": "The learned potential PET-MAD began 18 scans and 40 guesses with the bonds half made, and refined the lowest, which it also tried at 24 other places. Another learned potential climbed from 32 copies of the lowest tops. DFT tried 1 of the lowest paths, and a lower one may exist. Moves between sites and conformers are taken to be faster than the step. One calculator jumped between all these structures, which is the likely cause of any warning on its trajectory's energy.", "known_errors": ["Against 15 barriers of small molecules on Ru, Rh, Ir and NiAl, derived from measurements (three are those of functionals that match molecular beams, one of them RPBE), the mean absolute error was 0.41 eV (46% of the mean size) in rev-vdW-DF2, 0.50 (55%) in r²SCAN+rVV10, 0.35 (39%) in optB88-vdW and 0.16 (18%) in RPBE. On average rev-vdW-DF2 put the 7 from the gas 0.56 eV (77%) too low, the 5 splittings on the surface 0.29 eV (31%) too low and the 3 recombinations 0.28 eV (22%) too high. In rev-vdW-DF2, 29 differences between them of over 0.2 eV (0.87 on average) were 58% off, and 86% had the right sign. So rev-vdW-DF2 missed our pass mark (0.2 eV and 25%, with differences under 50% off and 85% right in sign). RPBE met it. Trends between faces are barely tested. No measured case had a halogen, a precursor or a large ligand, or was on Mo or a silicide.", "A random 162 steps were searched again on PET-MAD alone, about three times as hard and from another seed. In rev-vdW-DF2 its top was over 0.1 eV lower (about 14% of a typical barrier) in 24, and that much higher in 11. Only 10 of the lower ones were converged saddles that lead to the products, and those were at most 0.5 eV lower.", "As a test of the program alone, VASP made r²SCAN+rVV10 single points on the same structures for 1099 steps of smaller fragments without spin. Its barriers differed from our DFT code's by a mean 0.004 eV (0.6% of their mean size), and by at most 0.03."], "outcome": "The top is a saddle that was converged on DFT's forces, with a negative curvature along its mode. DFT relaxations from its two sides gave the structures before and after it. Those could stop at 0.05 eV/Å, so either may be a shelf and no true minimum.", "top_above_the_reactants_eV": {"rev-vdW-DF2": 0.68, "r²SCAN+rVV10": 0.63, "optB88-vdW": 0.69, "RPBE": 0.66, "range": "0.06 eV, 9% of their mean size (0.06 eV without RPBE)"}, "reaction_energy_eV": {"rev-vdW-DF2": 0.36, "r²SCAN+rVV10": 0.39, "optB88-vdW": 0.37, "RPBE": 0.23, "range": "0.16 eV, 47% of their mean size (0.03 eV without RPBE)", "signs": "agree"}, "rates": {"about": "By transition-state theory, at kT/h over the highest in free energy of the top and the two sides, with no tunnelling, diffusion or count of equivalent paths. Where two fragments meet, a constant is per site, and is to be multiplied by both coverages. The adsorbate's atoms vibrate harmonically on a rigid slab, with imaginary modes and those under 50 cm⁻¹ raised to that, which understates the entropy of what is loosely bound.", "°C": [200, 300, 400], "forward": {"rev-vdW-DF2_zero_point_change_to_the_top_eV": -0.07, "rev-vdW-DF2_prefactor_over_the_top_at_300_°C_per_s": "9.5e+12", "log10_rate_constant_per_s": {"rev-vdW-DF2": [6.4, 7.6, 8.4], "r²SCAN+rVV10": [6.9, 8.0, 8.8], "optB88-vdW": [6.3, 7.5, 8.4], "RPBE": [6.6, 7.7, 8.6], "range": [0.6, 0.5, 0.4], "range_without_RPBE": [0.6, 0.5, 0.4]}}, "backward": {"rev-vdW-DF2_zero_point_change_to_the_top_eV": -0.01, "rev-vdW-DF2_prefactor_over_the_top_at_300_°C_per_s": "1.6e+12", "log10_rate_constant_per_s": {"rev-vdW-DF2": [8.9, 9.5, 9.9], "r²SCAN+rVV10": [9.8, 10.2, 10.5], "optB88-vdW": [8.8, 9.4, 9.8], "RPBE": [7.7, 8.5, 9.0], "range": [2.1, 1.7, 1.5], "range_without_RPBE": [1.0, 0.8, 0.7]}}}, "in_rev-vdW-DF2": {"apart": {"NH2*": "N to 1 Mo and 1 Si", "O*": "O to 2 Mo and 1 Si", "NH*": "N to 2 Mo and 1 Si", "OH*": "O to 1 Si"}, "along_the_path": {"before": {"eV_against_the_top_on_the_structures_mesh": -0.86, "parting_N1–H3_Å": 1.03, "forming_H3–O4_Å": 2.08, "bonded": "N to 1 Mo and 1 Si; O to 1 Mo and 1 Si"}, "top": {"eV_against_the_top_on_the_structures_mesh": 0.0, "parting_N1–H3_Å": 2.19, "forming_H3–O4_Å": 0.98, "bonded": "N to 1 Mo and 1 Si; O to 1 Mo and 1 Si"}, "after": {"eV_against_the_top_on_the_structures_mesh": -0.38, "parting_N1–H3_Å": 3.59, "forming_H3–O4_Å": 0.97, "bonded": "N to 2 Mo and 1 Si; O to 1 Si"}}, "at_the_top": {"bonds_to_the_slab_Å": {"N1–Si(s)": [1.75], "N1–Mo(s)": [2.08], "O4–Si(s)": [1.73], "O4–Mo(s)": [2.44]}, "own_bonds_Å": {"N1–H2": 1.02, "H3–O4": 0.98}, "bader_charge_e": -2.03, "bader_charges_e": {"N1": -1.61, "H2": 0.37, "H3": 0.57, "O4": -1.35}, "work_function_eV": {"clean": 4.7, "with_it": 4.39}, "d_band_centre_of_the_bonded_atoms_when_clean_eV": -0.28, "largest_move_of_a_slab_atom_Å": 0.2, "wavenumbers_cm-1": "100i 162 227 359 413 536 547 647 782 866 3401 3561", "structure_Å": "N1 0.00 0.00 1.01; H2 0.01 -0.21 2.01; H3 1.45 1.41 1.86; O4 1.87 2.09 1.30; Mo(s) 1.05 -0.84 -0.57; Si(s) -1.43 0.03 0.01; Mo(s) 0.31 2.26 -0.56; Si(s) 2.82 1.42 0.01"}}, "notes_on_the_results": {"doubts": ["The minimum just before the top, with the reactants side by side, lies 0.18 eV below them apart, so the barrier from there is that much higher."]}, "run_times": ["a search for a fragment's poses with the learned potential PET-MAD (75 atoms): 62 s on 16 vCPUs (AMD EPYC).", "a search for a step's saddles with the learned potential PET-MAD (76 atoms): 283 s on 16 vCPUs (AMD EPYC).", "rev-vdW-DF2 search for a saddle and its ends in our DFT code, with the learned potential PET-MAD choosing the steps (76 atoms): 495 s on 16 vCPUs (AMD EPYC).", "rev-vdW-DF2 relaxation of a slab in our DFT code (72 atoms): 31 s on 16 vCPUs (AMD EPYC).", "rev-vdW-DF2 single point on a slab in our DFT code, with a search for lower electronic states, 3 runs (72 to 76 atoms): 19 to 552 s each on 16 vCPUs (AMD EPYC, Intel Xeon).", "r²SCAN+rVV10 single point on a slab in our DFT code, with a search for lower electronic states, 2 runs (72 to 76 atoms): 95 to 252 s each on 16 vCPUs (AMD EPYC, Intel Xeon).", "optB88-vdW single point on a slab in our DFT code, with a search for lower electronic states, 2 runs (72 to 76 atoms): 30 to 42 s each on 16 vCPUs (AMD EPYC).", "RPBE single point on a slab in our DFT code, with a search for lower electronic states, 2 runs (72 to 76 atoms): 32 to 39 s each on 16 vCPUs (AMD EPYC).", "searches for saddles and their ends with a learned potential, and not DFT (76 atoms): 19 s on one shared H100.", "rev-vdW-DF2 force constants of an adsorbate by finite differences in our DFT code (76 atoms): 1,227 s on 16 vCPUs (Intel Xeon)."]}